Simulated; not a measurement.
{"step": "Mo(HCl)NCl3* → MoNCl3* + HCl*", "face": "β-Mo₂N(001)", "about": "Part of a network of reactions for the thermal atomic layer deposition of Mo2N on itself. In rev-vdW-DF2 it had the lowest surface energy of 12 endings with the film's own formula, of 8 low-index faces that aren't polar, each in its smallest cell. In rev-vdW-DF2's tests of this slab with Cl, CO and an adatom, a finer k-mesh than the energies' moved an energy of adsorption by up to 0.03 eV (1.3%), a wider cell (where the site was the same) by 0.01 eV (0.4%), and more held layers by 0.01 eV (0.6%), where the percentages are of those energies' mean size. In rev-vdW-DF2 3.5% of the bulk crystal's phonon modes are imaginary, down to 125i cm⁻¹, so it may distort, though this slab didn't. By that functional's static energies this ending would take up more N wherever the film is stable, so a lone fragment here binds to a face that would probably be partly covered. Vibrations are taken on a rigid slab, so by the reduced mass the stretch of a bond to one of its N, other than H's, can be a quarter or more too low. The film is taken to be this form of the crystal, though it may grow in another, or be amorphous.", "method": "Plane-wave PAW DFT in our DFT code. rev-vdW-DF2 made the structures and vibrations, from starts that learned potentials proposed, and r²SCAN+rVV10, optB88-vdW and RPBE are single points on those structures. optB88-vdW is close kin to rev-vdW-DF2, so their agreement shows little, and RPBE has no dispersion, so it binds large fragments too weakly. A star marks what is adsorbed. Each fragment is alone in its cell on a clean face, where a film that grows is crowded and rough. Energies are electronic, with no zero-point energy unless they say so. The slab is Mo72N36, with its lowest 72 atoms held, in a cell of 1.08 nm² by 30 Å, with a dipole correction. Its k-mesh is 2×2 shifted for structures and 3×3 shifted for energies, which are extrapolated from a Gaussian smearing of 0.2 eV. Each energy had a search for lower electronic states. rev-vdW-DF2's also tested for a magnet, and the other methods have spin only where it found one. Wavenumbers are with the slab held still, so by the reduced mass the stretch of a bond to one of its atoms is too low, by up to about half where that atom is much the lighter. Reactants and products are each at their lowest found, and apart, from runs that aren't among those timed here. Atoms count as bonded within 1.22 times the sum of their covalent radii plus 0.1 Å, and hollows of different stacking aren't told apart.", "search": "The learned potential PET-MAD began 18 scans and 40 guesses with the bonds half made, and refined the lowest, which it also tried at 24 other places. Another learned potential climbed from 32 copies of the lowest tops. DFT tried 2 of the lowest paths, and a lower one may exist. Moves between sites and conformers are taken to be faster than the step. One calculator jumped between all these structures, which is the likely cause of any warning on its trajectory's energy.", "known_errors": ["Against 15 barriers of small molecules on Ru, Rh, Ir and NiAl, derived from measurements (three are those of functionals that match molecular beams, one of them RPBE), the mean absolute error was 0.41 eV (46% of the mean size) in rev-vdW-DF2, 0.50 (55%) in r²SCAN+rVV10, 0.35 (39%) in optB88-vdW and 0.16 (18%) in RPBE. On average rev-vdW-DF2 put the 7 from the gas 0.56 eV (77%) too low, the 5 splittings on the surface 0.29 eV (31%) too low and the 3 recombinations 0.28 eV (22%) too high. In rev-vdW-DF2, 29 differences between them of over 0.2 eV (0.87 on average) were 58% off, and 86% had the right sign. So rev-vdW-DF2 missed our pass mark (0.2 eV and 25%, with differences under 50% off and 85% right in sign). RPBE met it. Trends between faces are barely tested. No measured case had a halogen, a precursor or a large ligand, or was on Mo or a silicide.", "In all 26 whole reactions that were checked against tabulated enthalpies (of metal halides, carbonyls and RuO₄), all four methods put the way from the gaseous precursor to the film too far uphill, by a mean 1.6 to 1.9 eV a molecule (47% to 57% of the mean size). Their spread doesn't show this error, and how it's shared among the steps is unknown.", "A random 162 steps were searched again on PET-MAD alone, about three times as hard and from another seed. In rev-vdW-DF2 its top was over 0.1 eV lower (about 14% of a typical barrier) in 24, and that much higher in 11. Only 10 of the lower ones were converged saddles that lead to the products, and those were at most 0.5 eV lower.", "As a test of the program alone, VASP made r²SCAN+rVV10 single points on the same structures for 1099 steps of smaller fragments without spin. Its barriers differed from our DFT code's by a mean 0.004 eV (0.6% of their mean size), and by at most 0.03."], "outcome": "On the lowest proposed path DFT couldn't converge this step's saddle, so the barrier is only an estimate, which may be too high or too low. The top is no stationary point: DFT relaxed it with its reacting coordinates held where PET-MAD's path was highest, and with springs on any other bond within the adsorbate that was about to part. ", "reaction_energy_eV": {"r²SCAN+rVV10": -0.44, "optB88-vdW": -0.39, "RPBE": -0.23, "signs": "agree"}, "in_rev-vdW-DF2": {"apart": {"Mo(HCl)NCl3*": "Mo to 4 Mo; Cl to 1 Mo (×3); N to 1 Mo", "MoNCl3*": "Mo to 4 Mo; Cl to 1 Mo (×3); N to 1 Mo", "HCl*": "Cl to 1 Mo"}, "at_the_top": {"bonds_to_the_slab_Å": {"Mo1–Mo(s)": [2.71, 2.95, 2.95, 3.02], "Cl4–Mo(s)": [2.48], "Cl5–Mo(s)": [2.46], "Cl6–Mo(s)": [2.46], "N7–Mo(s)": [2.04]}, "own_bonds_Å": {"Cl2–H3": 1.29, "Mo1–Cl4": 2.64, "Mo1–Cl5": 2.43, "Mo1–Cl6": 2.42, "Mo1–N7": 1.75}, "bader_charge_e": -1.4, "bader_charges_e": {"Mo1": 1.27, "Cl2": -0.27, "H3": 0.26, "Cl4": -0.61, "Cl5": -0.55, "Cl6": -0.54, "N7": -0.95}, "work_function_eV": {"clean": 4.15, "with_it": 4.41}, "d_band_centre_of_the_bonded_atoms_when_clean_eV": -0.3, "largest_move_of_a_slab_atom_Å": 0.14, "wavenumbers_cm-1": "20i 19 51 78 88 104 141 147 157 180 190 211 215 216 251 281 293 304 449 836 2834", "structure_Å": "Mo1 0.00 0.00 1.81; Cl2 0.83 -2.25 4.87; H3 0.52 -2.59 6.07; Cl4 -1.83 1.85 2.27; Cl5 1.55 1.83 2.19; Cl6 -1.85 -1.53 2.19; N7 1.23 -1.24 1.89; Mo(s) 1.35 1.60 -0.26; Mo(s) -1.61 -1.34 -0.25; Mo(s) -1.60 1.60 -0.19; Mo(s) 1.31 -1.33 -0.15"}}, "run_times": ["a search for a fragment's poses with the learned potential PET-MAD (115 atoms): 858 s on 16 vCPUs (AMD EPYC).", "a search for a step's saddles with the learned potential PET-MAD (115 atoms): 2,754 s on 16 vCPUs (AMD EPYC).", "rev-vdW-DF2 search for a saddle and its ends in our DFT code, with the learned potential PET-MAD choosing the steps, 2 runs (115 atoms): 1,393 to 7,145 s each on 16 vCPUs (Intel Xeon).", "rev-vdW-DF2 relaxation of a slab in our DFT code (108 atoms): 56 s on 16 vCPUs (AMD EPYC).", "rev-vdW-DF2 single point on a slab in our DFT code, with a search for lower electronic states, 3 runs (108 to 115 atoms): 44 to 733 s each on 16 vCPUs (AMD EPYC, Intel Xeon).", "r²SCAN+rVV10 single point on a slab in our DFT code, with a search for lower electronic states, 2 runs (108 to 115 atoms): 206 to 270 s each on 16 vCPUs (AMD EPYC).", "optB88-vdW single point on a slab in our DFT code, with a search for lower electronic states, 2 runs (108 to 115 atoms): 94 to 107 s each on 16 vCPUs (AMD EPYC, Intel Xeon).", "RPBE single point on a slab in our DFT code, with a search for lower electronic states, 2 runs (108 to 115 atoms): 61 to 81 s each on 16 vCPUs (AMD EPYC).", "searches for saddles and their ends with a learned potential, and not DFT (115 atoms): 35 s on one shared H100.", "rev-vdW-DF2 force constants of an adsorbate by finite differences in our DFT code, 2 runs (115 atoms): 400 to 648 s each on 16 vCPUs (AMD EPYC)."]}